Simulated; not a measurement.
{"formula": "Sr3TeO4I2", "space_group": "Amm2", "property": "electric field gradients and quadrupole couplings", "method": {"name": "r²SCAN", "program": "dft", "known_error": "In our tests on 74 crystals, 83 quadrupole couplings of various elements lay typically 10% from the measured ones, and within 25% four times in five, though small ones can be far off."}, "notes": ["The gradients are for atoms at rest. Vzz is the tensor's principal value of largest size. A coupling is the size of eQVzz/h, for the isotope's tabulated quadrupole moment Q (Stone, IAEA, INDC(NDS)-0833, 2021). A site's number counts its element's sites in the structure's order.", "Spin–orbit coupling is left out, which can move the gradients at and beside Te and I. In our tests it moved some heavy elements' by next to nothing, and Bi's in Bi₂Se₃ by over half.", "The remaining notes are on the crystal's structure and ground state.", "The gap in r²SCAN is typically 20 to 30% too narrow, by our tests."], "caution": "Some of these results are doubtful; see the notes after them.", "values": {"sites": {"Sr1": {"Vzz_1e21_V_per_m2": -4.64, "asymmetry": 0.36, "isotope": "87Sr", "quadrupole_coupling_size_MHz": 34.2, "highest_NQR_line_MHz": 5.65}, "Sr2": {"Vzz_1e21_V_per_m2": 9.13, "asymmetry": 0.1, "isotope": "87Sr", "quadrupole_coupling_size_MHz": 67.4, "highest_NQR_line_MHz": 11.2}, "Sr3": {"Vzz_1e21_V_per_m2": -3.85, "asymmetry": 0.0, "isotope": "87Sr", "quadrupole_coupling_size_MHz": 28.4, "highest_NQR_line_MHz": 4.73}, "Te": {"Vzz_1e21_V_per_m2": -39.3, "asymmetry": 0.0}, "I1": {"Vzz_1e21_V_per_m2": -8.82, "asymmetry": 0.09, "Vzz_axis": "along a", "isotope": "127I", "quadrupole_coupling_size_MHz": 147, "highest_NQR_line_MHz": 44.0}, "I2": {"Vzz_1e21_V_per_m2": -7.99, "asymmetry": 0.84, "Vzz_axis": "along b", "isotope": "127I", "quadrupole_coupling_size_MHz": 133, "highest_NQR_line_MHz": 36.1}, "O": {"Vzz_1e21_V_per_m2": 9.87, "asymmetry": 0.44, "isotope": "17O", "quadrupole_coupling_size_MHz": 6.11, "highest_NQR_line_MHz": 1.77}}}, "structure": {"cell": {"a": 5.8, "b": 5.813, "c": 13.831}, "sites": [["Sr", "2a", 0, 0, 0], ["Sr", "2a", 0, 0, 0.3239], ["Sr", "2b", 0.5, 0, 0.5026], ["Te", "2b", 0.5, 0, 0.8533], ["I", "2a", 0, 0, 0.6445], ["I", "2b", 0.5, 0, 0.1561], ["O", "8f", 0.2731, 0.2267, 0.9057]], "relaxed_in": "r²SCAN", "starting_structure": "a calculated one, made by putting other elements into a structure from the Materials Project or the Crystallography Open Database and relaxing it with the learned potential PET-OMat"}, "ground_state": {"method": "r²SCAN", "program": "dft", "energy_above_hull_meV_per_atom": 0, "magnetic_order": "none"}, "notes_on_the_results": {"notes": ["By Löwdin's projections, I1's p orbital along the axis of Vzz holds 1.81 electrons, and the two across it 1.77 each on average; I2's p orbital along the axis of Vzz holds 1.82 electrons, and the two across it 1.78 each on average. These counts move charge from anions to cations, so they compare only between sites with like neighbours, and to about 0.03 electron. In our tests an imbalance of under 0.2 electron followed the gradient poorly.", "Where the asymmetry is near 1, Vzz's sign and axis say little."]}, "run_times": {"this_property": ["r²SCAN single point with electric field gradients (10 atoms, 160 k-points): 30 s on 4 vCPUs (Intel Xeon).", "r²SCAN single point (10 atoms, 160 k-points): 35 s on 4 vCPUs (Intel Xeon).", "Together these used 4.3 vCPU-minutes."]}}